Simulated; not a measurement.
{"formula": "CrPd12Cu6", "space_group": "R-3", "property": "relaxed structure and formation energy", "method": {"name": "r²SCAN", "program": "dft", "known_error": "On magnetic metals in our tests, it missed measured formation enthalpies by 0.08 eV per atom and volumes by 2% on average. Its competing phases and elements may have used any of our builds. Put on one zero, their energies agreed within 0.13 meV per atom in nine of ten, but about one magnetic run in fifty ended in another state."}, "notes": ["A learned potential took the relaxation's first steps, and DFT finished it. No distortion of lower symmetry was looked for, except any that an order of spins or orbitals brings, so the crystal may be unstable against one.", "The hull is built from a list of measured and predicted phases of these elements, in the same method. Most of those were relaxed by a learned potential and then loosely by DFT, which in a few left the potential's cell as it was.", "In our tests the cohesive energies of 22 transition metals missed by 0.4 eV per atom on average, and a compound carries its elements' errors in proportion.", "The states at the Fermi level are averaged over about 0.1 eV.", "A label such as Pd1 counts that element's sites, in the structure's order.", "The formation energy is relative to antiferromagnetic bcc Cr, fcc Pd (ferromagnetic in r²SCAN, unlike the real metal; the moments lower that metal by about 10 meV per Pd atom) and fcc Cu.", "Our list of phases has no other structure of this formula, so none was compared.", "r²SCAN puts the magnetic metals Cr, Fe and Co too low in energy beside many of their compounds, so one that has been made can seem unstable, most of all where that element is among its competing phases. In our tests, the formation energies of CoSb, Co₂P, Zr₂Co, HfCo₂, FeGe, FeSi and Cr₃Si lay about 0.1 to 0.2 eV per atom above measured ones, but those of Pt's alloys with Cr or Fe (CrPt₃, FePt, FePt₃ and Fe₃Pt) lay about as far below.", "r²SCAN can give a metal moments that are too large, or that the real one lacks, and can choose the wrong order."], "values": {"formation_energy_eV_per_atom": -0.087, "energy_above_hull_meV_per_atom": 27, "cohesive_energy_eV_per_atom": 4.09, "band_gap_eV": 0.0, "states_at_fermi_level_per_eV_per_atom": 1.03, "unenhanced_sommerfeld_coefficient_mJ_per_K2_per_mol_of_atoms": 2.42, "density_g_per_cm3": 10.75, "volume_Å3_per_atom": 13.9, "magnetic_order": "antiferromagnetic", "kind_of_order_is_decided_in_this_method": true, "net_moment_μB_per_formula_unit": 0.0, "dimensions_of_bonding": 3, "is_polar": false, "nearest_neighbours_Å": {"Pd–Cu": 2.65, "Pd–Pd": 2.66, "Cr–Pd": 2.72}, "neighbours": {"Cr": "12 Pd (6 at 2.72 and 6 at 2.73 Å) [cuboctahedron]", "Pd1": "4 Cu at 2.65 to 2.73 Å, 7 Pd at 2.66 to 2.76 Å and 1 Cr at 2.72 Å [cuboctahedron]", "Pd2": "6 Pd at 2.66 to 2.76 Å, 5 Cu (2 at 2.67, 2 at 2.68 and 1 at 2.70 Å) and 1 Cr at 2.73 Å [cuboctahedron]", "Cu": "9 Pd at 2.65 to 2.73 Å and 3 Cu (2 at 2.70 and 1 at 2.71 Å) [cuboctahedron]"}, "shortest_distances_of_other_pairs_Å": {"Cr–Cu": 3.8}, "lowest_mixture_of_other_formulas": [{"formula": "PdCu", "space_group": "Pm-3m", "share_of_atoms": 0.632, "formation_energy_eV_per_atom": -0.124, "structure_is_from": "the Materials Project"}, {"formula": "CrPd8", "space_group": "I4/mmm", "share_of_atoms": 0.284, "formation_energy_eV_per_atom": -0.078, "structure_is_from": "OQMD"}, {"formula": "CrPd3", "space_group": "Pm-3m", "share_of_atoms": 0.084, "formation_energy_eV_per_atom": -0.161, "structure_is_from": "the Materials Project"}], "energy_above_that_mixture_meV_per_atom": 27}, "structure": {"cell": {"a": 11.75, "c": 6.627}, "sites": [["Cr", "3a", 0, 0, 0], ["Pd", "18f", 0.0144, 0.1414, 0.6656], ["Pd", "18f", 0.0671, 0.5609, 0.6709], ["Cu", "18f", 0.0346, 0.2808, 0.3292]], "relaxed_in": "r²SCAN", "before_relaxation": {"source": "a calculated one from the Alexandria database", "space_group": "R-3", "cell": {"a": 11.888, "c": 6.692}, "sites": [["Cr", "3a", 0, 0, 0], ["Pd", "18f", 0.0147, 0.1409, 0.6668], ["Pd", "18f", 0.0678, 0.5612, 0.6702], ["Cu", "18f", 0.0348, 0.281, 0.3304]]}}, "run_times": {"relaxation_and_ground_state": ["The learned potential PET-OMat, first guess at the structure, which DFT may not use (19 atoms): 8 s on 4 vCPUs (AMD EPYC).", "r²SCAN single point (19 atoms, 32 k-points, spin-polarised): 32 s on 4 vCPUs (Intel Xeon).", "r²SCAN single point, 9 runs (spin-polarised): from 24 s (19 atoms, 6×6×6 k-mesh, light settings) to 5.5 min (76 atoms, 56 k-points, light settings) on 16 vCPUs, summing to 15 min.", "r²SCAN relaxation (19 atoms, 175 k-points, spin-polarised, 4 steps): 46 s on 16 vCPUs (Intel Xeon).", "r²SCAN single point with band energies (38 atoms, 196 k-points, bands at 78 k-points, spin-polarised): 4.8 min on 16 vCPUs (Intel Xeon).", "Together these used 5.6 vCPU-hours."]}}